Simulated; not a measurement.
{"material": "amorphous Ta₀.₉Ca₀.₁O₂.₃₅ on GaN", "family": "amorphous insulators on GaN and silicon carbide", "design": {"channel": "GaN", "host": "Ta", "guest": "Ca", "share": 0.1, "nitrogen": 0}, "what": "one periodic stack of amorphous Ta₀.₉Ca₀.₁O₂.₃₅ and GaN(0001), with two interfaces", "formula": "Ca3Ga120Ta28H18N120O82", "method": "Quenched from the melt with the learned potential PET-MAD, and partly relaxed in r²SCAN with the channel's inner planes held. The barriers use this stack's line-up, HSE06 edges for the channel, and dielectric-dependent PBE0 edges for the vibrating glass. The channel is two mirrored halves, whose backs are capped with hydrogen and face each other across a gap.", "check_against_measurements": {"summary": "Barriers for holes were compared with 18 photoemission values from three groups, mostly of simple oxides on GaN. A change of insulator within one group's values was 0.63 eV off, against 1.03 eV for predicting no change, but among the metal oxides alone it was hardly better than predicting no change. Barriers for electrons failed the same check (1.6 eV off, no better than no change), and oxynitrides, the interface's own dipole and the other properties are unchecked.", "properties": {"barrier for holes": {"bar": "missed, with an error in a change of 0.63 eV, where 0.5 was allowed and predicting no change gives 1.03", "least_change_taken_as_resolved": "0.65 eV"}}, "failed": {"barrier for electrons": "an error in a change of 1.63 eV, against a bar of 0.50 and 1.60 for predicting no change"}}, "known_limit": "Against 12 measured cases on GaN and SiC, ten of this method's conduction edges were within about 0.8 eV, as often high as low. MgO's was about 3 eV too low, and that of an oxide of Al and Ti 1.5 eV too high. So a change in the barrier for electrons between insulators was no better than predicting none.", "caveats": ["By our own rule, a cell is partly crystallised if its cations' strongest Bragg peak is over half a perfect crystal's. Glassy ones have 0.15 to 0.4 of it, and some lie between.", "The hybrid's gaps of these glasses can miss those of real films by about 2 eV either way. Silica's is 9.9 eV against a measured 8.9 (Afanas'ev and Stesmans, 2000), and MgO's barriers on GaN are 2.3 eV for holes and 0.1 for electrons, against a measured 1.2 and 2.8 (Supardan and colleagues, 2019)."], "against_photoemission": "This very pair wasn't compared. In the check's Ta₂O₅ on GaN, the insulator's conduction edge over the channel's valence edge is 0.78 eV above one group's measured value, and the barrier for holes is 0.44 eV above one group's measured value. This design may miss by another amount.", "quench_ps": 13.8, "partly_crystallised": false, "strongest_bragg_peak_of_the_cations": 0.399, "barriers_ev": {"electrons": 1.456, "holes": 1.117}, "r2scan_gap_at_one_k_point_ev": 2.401, "largest_force_left_ev_angstrom": 0.096, "structure_from_learned_potential": {"lattice_angstrom": [[9.567, 5.524, 0.0], [-9.567, 5.524, 0.0], [0.0, 0.0, 46.532]], "sites_fractional": [["Ga", 0.9995, 0.5032, 0.602], ["Ga", 0.1713, 0.8437, 0.6012], ["Ga", 0.0003, 0.0039, 0.6024], ["Ga", 0.1652, 0.3353, 0.604], ["Ga", 0.3337, 0.671, 0.6037], ["Ga", 0.3342, 0.1736, 0.6008], ["Ga", 0.501, 0.5008, 0.6038], ["Ga", 0.6639, 0.8312, 0.6025], ["Ga", 0.5032, 0.0024, 0.602], ["Ga", 0.6624, 0.3322, 0.6024], ["Ga", 0.833, 0.6693, 0.6018], ["Ga", 0.8329, 0.172, 0.6029], ["N", 0.1669, 0.6722, 0.5895], ["N", 0.3393, 0.008, 0.5882], ["N", 0.1652, 0.1712, 0.5884], ["N", 0.3334, 0.5023, 0.5909], ["N", 0.4997, 0.8334, 0.5882], ["N", 0.5005, 0.3379, 0.5879], ["N", 0.6652, 0.6666, 0.5884], ["N", 0.8311, 0.0019, 0.5905], ["N", 0.6676, 0.1697, 0.5886], ["N", 0.8309, 0.5003, 0.5897], ["N", 0.9999, 0.8363, 0.5888], ["N", 0.0013, 0.337, 0.5886], ["Ga", 0.1672, 0.6673, 0.5473], ["Ga", 0.3348, 0.0013, 0.5466], ["Ga", 0.1664, 0.1678, 0.5469], ["Ga", 0.3335, 0.5002, 0.5481], ["Ga", 0.4998, 0.8329, 0.547], ["Ga", 0.5003, 0.3344, 0.5467], ["Ga", 0.6659, 0.6662, 0.547], ["Ga", 0.8327, 0.0002, 0.5476], ["Ga", 0.6669, 0.167, 0.547], ["Ga", 0.8328, 0.4997, 0.5473], ["Ga", 0.9999, 0.8337, 0.5469], ["Ga", 0.0005, 0.3336, 0.5471], ["N", 0.0, 0.5, 0.5334], ["N", 0.1667, 0.8333, 0.5334], ["N", 0.0, 0.0, 0.5334], ["N", 0.1667, 0.3333, 0.5334], ["N", 0.3333, 0.6667, 0.5334], ["N", 0.3333, 0.1667, 0.5334], ["N", 0.5, 0.5, 0.5334], ["N", 0.6667, 0.8333, 0.5334], ["N", 0.5, 0.0, 0.5334], ["N", 0.6667, 0.3333, 0.5334], ["N", 0.8333, 0.6667, 0.5334], ["N", 0.8333, 0.1667, 0.5334], ["Ga", 0.0, 0.5, 0.4913], ["Ga", 0.1667, 0.8333, 0.4913], ["Ga", 0.0, 0.0, 0.4913], ["Ga", 0.1667, 0.3333, 0.4913], ["Ga", 0.3333, 0.6667, 0.4913], ["Ga", 0.3333, 0.1667, 0.4913], ["Ga", 0.5, 0.5, 0.4913], ["Ga", 0.6667, 0.8333, 0.4913], ["Ga", 0.5, 0.0, 0.4913], ["Ga", 0.6667, 0.3333, 0.4913], ["Ga", 0.8333, 0.6667, 0.4913], ["Ga", 0.8333, 0.1667, 0.4913], ["N", 0.1667, 0.6667, 0.4776], ["N", 0.3333, 1.0, 0.4776], ["N", 0.1667, 0.1667, 0.4776], ["N", 0.3333, 0.5, 0.4776], ["N", 0.5, 0.8333, 0.4776], ["N", 0.5, 0.3333, 0.4776], ["N", 0.6667, 0.6667, 0.4776], ["N", 0.8333, 1.0, 0.4776], ["N", 0.6667, 0.1667, 0.4776], ["N", 0.8333, 0.5, 0.4776], ["N", 0.0, 0.8333, 0.4776], ["N", 1.0, 0.3333, 0.4776], ["Ga", 0.1667, 0.6667, 0.4355], ["Ga", 0.3333, 1.0, 0.4355], ["Ga", 0.1667, 0.1667, 0.4355], ["Ga", 0.3333, 0.5, 0.4355], ["Ga", 0.5, 0.8333, 0.4355], ["Ga", 0.5, 0.3333, 0.4355], ["Ga", 0.6667, 0.6667, 0.4355], ["Ga", 0.8333, 1.0, 0.4355], ["Ga", 0.6667, 0.1667, 0.4355], ["Ga", 0.8333, 0.5, 0.4355], ["Ga", 0.0, 0.8333, 0.4355], ["Ga", 1.0, 0.3333, 0.4355], ["N", 0.0, 0.5, 0.4218], ["N", 0.1667, 0.8333, 0.4218], ["N", 0.0, 0.0, 0.4218], ["N", 0.1667, 0.3333, 0.4218], ["N", 0.3333, 0.6667, 0.4218], ["N", 0.3333, 0.1667, 0.4218], ["N", 0.5, 0.5, 0.4218], ["N", 0.6667, 0.8333, 0.4218], ["N", 0.5, 0.0, 0.4218], ["N", 0.6667, 0.3333, 0.4218], ["N", 0.8333, 0.6667, 0.4218], ["N", 0.8333, 0.1667, 0.4218], ["Ga", 0.0, 0.5, 0.3797], ["Ga", 0.1667, 0.8333, 0.3797], ["Ga", 0.0, 0.0, 0.3797], ["Ga", 0.1667, 0.3333, 0.3797], ["Ga", 0.3333, 0.6667, 0.3797], ["Ga", 0.3333, 0.1667, 0.3797], ["Ga", 0.5, 0.5, 0.3797], ["Ga", 0.6667, 0.8333, 0.3797], ["Ga", 0.5, 0.0, 0.3797], ["Ga", 0.6667, 0.3333, 0.3797], ["Ga", 0.8333, 0.6667, 0.3797], ["Ga", 0.8333, 0.1667, 0.3797], ["N", 0.1667, 0.6667, 0.366], ["N", 0.3333, 1.0, 0.366], ["N", 0.1667, 0.1667, 0.366], ["N", 0.3333, 0.5, 0.366], ["N", 0.5, 0.8333, 0.366], ["N", 0.5, 0.3333, 0.366], ["N", 0.6667, 0.6667, 0.366], ["N", 0.8333, 1.0, 0.366], ["N", 0.6667, 0.1667, 0.366], ["N", 0.8333, 0.5, 0.366], ["N", 0.0, 0.8333, 0.366], ["N", 1.0, 0.3333, 0.366], ["H", 0.3333, 1.0, 0.344], ["H", 0.1667, 0.1667, 0.344], ["H", 0.3333, 0.5, 0.344], ["H", 0.5, 0.8333, 0.344], ["H", 0.6667, 0.6667, 0.344], ["H", 0.6667, 0.1667, 0.344], ["H", 0.8333, 0.5, 0.344], ["H", 0.0, 0.8333, 0.344], ["H", 1.0, 0.3333, 0.344], ["Ga", 0.9996, 0.5018, 0.0002], ["Ga", 0.1657, 0.8341, 0.0009], ["Ga", 0.9994, 0.0022, 0.0], ["Ga", 0.1672, 0.3344, 0.0002], ["Ga", 0.3307, 0.6678, 0.0008], ["Ga", 0.3348, 0.1645, 0.9991], ["Ga", 0.4985, 0.5005, 0.0017], ["Ga", 0.6655, 0.8357, 0.0026], ["Ga", 0.4985, 0.0001, 0.0004], ["Ga", 0.6637, 0.3347, 0.9997], ["Ga", 0.8306, 0.6699, 0.9995], ["Ga", 0.8314, 0.1714, 0.0006], ["N", 0.1632, 0.6669, 0.0143], ["N", 0.3317, 0.9988, 0.0149], ["N", 0.1683, 0.1679, 0.0126], ["N", 0.3326, 0.501, 0.014], ["N", 0.4969, 0.833, 0.0142], ["N", 0.4983, 0.3323, 0.0139], ["N", 0.6653, 0.6673, 0.0148], ["N", 0.8344, 0.0065, 0.0142], ["N", 0.6632, 0.1688, 0.0139], ["N", 0.8321, 0.5022, 0.0128], ["N", 0.9978, 0.8337, 0.0134], ["N", 0.0009, 0.3358, 0.014], ["Ga", 0.1661, 0.6668, 0.056], ["Ga", 0.3333, 0.0, 0.056], ["Ga", 0.1674, 0.1668, 0.0552], ["Ga", 0.3332, 0.5001, 0.0559], ["Ga", 0.4992, 0.8333, 0.056], ["Ga", 0.4997, 0.3325, 0.0557], ["Ga", 0.6669, 0.6665, 0.0563], ["Ga", 0.8342, 0.0016, 0.056], ["Ga", 0.666, 0.1669, 0.0558], ["Ga", 0.8333, 0.5004, 0.0553], ["Ga", 0.9998, 0.8332, 0.0556], ["Ga", 0.0003, 0.3337, 0.0558], ["N", 0.0, 0.5, 0.0696], ["N", 0.1667, 0.8333, 0.0696], ["N", 0.0, 0.0, 0.0696], ["N", 0.1667, 0.3333, 0.0696], ["N", 0.3333, 0.6667, 0.0696], ["N", 0.3333, 0.1667, 0.0696], ["N", 0.5, 0.5, 0.0696], ["N", 0.6667, 0.8333, 0.0696], ["N", 0.5, 0.0, 0.0696], ["N", 0.6667, 0.3333, 0.0696], ["N", 0.8333, 0.6667, 0.0696], ["N", 0.8333, 0.1667, 0.0696], ["Ga", 0.0, 0.5, 0.1116], ["Ga", 0.1667, 0.8333, 0.1116], ["Ga", 0.0, 0.0, 0.1116], ["Ga", 0.1667, 0.3333, 0.1116], ["Ga", 0.3333, 0.6667, 0.1116], ["Ga", 0.3333, 0.1667, 0.1116], ["Ga", 0.5, 0.5, 0.1116], ["Ga", 0.6667, 0.8333, 0.1116], ["Ga", 0.5, 0.0, 0.1116], ["Ga", 0.6667, 0.3333, 0.1116], ["Ga", 0.8333, 0.6667, 0.1116], ["Ga", 0.8333, 0.1667, 0.1116], ["N", 0.1667, 0.6667, 0.1254], ["N", 0.3333, 1.0, 0.1254], ["N", 0.1667, 0.1667, 0.1254], ["N", 0.3333, 0.5, 0.1254], ["N", 0.5, 0.8333, 0.1254], ["N", 0.5, 0.3333, 0.1254], ["N", 0.6667, 0.6667, 0.1254], ["N", 0.8333, 1.0, 0.1254], ["N", 0.6667, 0.1667, 0.1254], ["N", 0.8333, 0.5, 0.1254], ["N", 0.0, 0.8333, 0.1254], ["N", 1.0, 0.3333, 0.1254], ["Ga", 0.1667, 0.6667, 0.1674], ["Ga", 0.3333, 1.0, 0.1674], ["Ga", 0.1667, 0.1667, 0.1674], ["Ga", 0.3333, 0.5, 0.1674], ["Ga", 0.5, 0.8333, 0.1674], ["Ga", 0.5, 0.3333, 0.1674], ["Ga", 0.6667, 0.6667, 0.1674], ["Ga", 0.8333, 1.0, 0.1674], ["Ga", 0.6667, 0.1667, 0.1674], ["Ga", 0.8333, 0.5, 0.1674], ["Ga", 0.0, 0.8333, 0.1674], ["Ga", 1.0, 0.3333, 0.1674], ["N", 0.0, 0.5, 0.1812], ["N", 0.1667, 0.8333, 0.1812], ["N", 0.0, 0.0, 0.1812], ["N", 0.1667, 0.3333, 0.1812], ["N", 0.3333, 0.6667, 0.1812], ["N", 0.3333, 0.1667, 0.1812], ["N", 0.5, 0.5, 0.1812], ["N", 0.6667, 0.8333, 0.1812], ["N", 0.5, 0.0, 0.1812], ["N", 0.6667, 0.3333, 0.1812], ["N", 0.8333, 0.6667, 0.1812], ["N", 0.8333, 0.1667, 0.1812], ["Ga", 0.0, 0.5, 0.2233], ["Ga", 0.1667, 0.8333, 0.2233], ["Ga", 0.0, 0.0, 0.2233], ["Ga", 0.1667, 0.3333, 0.2233], ["Ga", 0.3333, 0.6667, 0.2233], ["Ga", 0.3333, 0.1667, 0.2233], ["Ga", 0.5, 0.5, 0.2233], ["Ga", 0.6667, 0.8333, 0.2233], ["Ga", 0.5, 0.0, 0.2233], ["Ga", 0.6667, 0.3333, 0.2233], ["Ga", 0.8333, 0.6667, 0.2233], ["Ga", 0.8333, 0.1667, 0.2233], ["N", 0.1667, 0.6667, 0.237], ["N", 0.3333, 1.0, 0.237], ["N", 0.1667, 0.1667, 0.237], ["N", 0.3333, 0.5, 0.237], ["N", 0.5, 0.8333, 0.237], ["N", 0.5, 0.3333, 0.237], ["N", 0.6667, 0.6667, 0.237], ["N", 0.8333, 1.0, 0.237], ["N", 0.6667, 0.1667, 0.237], ["N", 0.8333, 0.5, 0.237], ["N", 0.0, 0.8333, 0.237], ["N", 1.0, 0.3333, 0.237], ["H", 0.3333, 1.0, 0.2589], ["H", 0.1667, 0.1667, 0.2589], ["H", 0.3333, 0.5, 0.2589], ["H", 0.5, 0.8333, 0.2589], ["H", 0.6667, 0.6667, 0.2589], ["H", 0.6667, 0.1667, 0.2589], ["H", 0.8333, 0.5, 0.2589], ["H", 0.0, 0.8333, 0.2589], ["H", 1.0, 0.3333, 0.2589], ["O", 0.2192, 0.0201, 0.7922], ["Ta", 0.6499, 0.516, 0.937], ["O", 0.5726, 0.5226, 0.7407], ["O", 0.4399, 0.2427, 0.7408], ["Ta", 0.1604, 0.4916, 0.9401], ["O", 0.9549, 0.8391, 0.9071], ["O", 0.7899, 0.98, 0.9138], ["Ta", 0.4447, 0.5797, 0.7233], ["O", 0.5195, 0.4888, 0.6438], ["O", 0.2708, 0.5356, 0.7348], ["O", 0.9666, 0.8027, 0.7522], ["O", 0.733, 0.206, 0.9078], ["Ta", 0.9738, 0.8985, 0.7183], ["O", 0.2889, 0.6398, 0.9623], ["O", 0.2593, 0.048, 0.9088], ["O", 0.9996, 0.36, 0.7589], ["O", 0.9154, 0.2494, 0.6988], ["Ta", 0.1071, 0.01, 0.8877], ["O", 0.6658, 0.0962, 0.7387], ["O", 0.0038, 0.5055, 0.6419], ["O", 0.1883, 0.092, 0.8513], ["O", 0.9782, 0.9827, 0.9609], ["Ta", 0.6384, 0.3992, 0.7282], ["Ta", 0.2136, 0.9559, 0.8304], ["O", 0.1949, 0.9965, 0.7359], ["O", 0.5402, 0.882, 0.8017], ["O", 0.5228, 0.7571, 0.7431], ["Ta", 0.496, 0.3155, 0.6669], ["O", 0.3259, 0.1947, 0.6402], ["O", 0.8077, 0.779, 0.6961], ["O", 0.3628, 0.3757, 0.7019], ["Ta", 0.1586, 0.8591, 0.7666], ["O", 0.7008, 0.2469, 0.822], ["O", 0.4589, 0.6067, 0.7905], ["O", 0.5094, 0.749, 0.8781], ["Ta", 0.6825, 0.6672, 0.6662], ["O", 0.2425, 0.6429, 0.7937], ["O", 0.8251, 0.121, 0.8596], ["O", 0.8061, 0.6767, 0.9594], ["O", 0.9544, 0.1207, 0.7947], ["Ca", 0.6117, 0.0316, 0.8377], ["O", 0.7504, 0.6596, 0.8656], ["O", 0.3426, 0.1336, 0.6878], ["O", 0.0719, 0.4027, 0.8178], ["O", 0.9909, 0.3555, 0.914], ["O", 0.2808, 0.5521, 0.9069], ["Ta", 0.4214, 0.7641, 0.7763], ["Ta", 0.3269, 0.7201, 0.8873], ["O", 0.0829, 0.5073, 0.6935], ["Ta", 0.1692, 0.0209, 0.6634], ["O", 0.4866, 0.993, 0.9611], ["Ta", 0.879, 0.1557, 0.8957], ["Ta", 0.584, 0.6152, 0.8807], ["O", 0.3743, 0.8513, 0.6915], ["O", 0.6854, 0.8465, 0.9641], ["O", 0.8214, 0.5153, 0.9134], ["O", 0.3708, 0.8814, 0.9079], ["Ta", 0.822, 0.8629, 0.9391], ["O", 0.6373, 0.498, 0.6883], ["Ta", 0.7845, 0.0768, 0.7158], ["Ca", 0.1579, 0.7115, 0.6696], ["O", 0.8167, 0.6766, 0.6412], ["Ta", 0.4934, 0.8398, 0.6655], ["O", 0.0963, 0.0885, 0.698], ["Ta", 0.9603, 0.6613, 0.8865], ["Ta", 0.023, 0.4968, 0.732], ["O", 0.9996, 0.4956, 0.9591], ["Ta", 0.3335, 0.9807, 0.9413], ["O", 0.8192, 0.2174, 0.9629], ["O", 0.0729, 0.8535, 0.6881], ["O", 0.1651, 0.3521, 0.9602], ["O", 0.0806, 0.8412, 0.863], ["O", 0.5264, 0.9834, 0.6403], ["O", 0.8491, 0.2144, 0.6415], ["O", 0.3841, 0.9901, 0.8396], ["O", 0.9227, 0.5207, 0.7978], ["O", 0.8445, 0.4765, 0.7251], ["O", 0.0295, 0.0221, 0.6414], ["Ta", 0.0943, 0.5808, 0.8211], ["O", 0.5973, 0.4462, 0.8111], ["O", 0.1076, 0.6759, 0.7458], ["O", 0.1114, 0.6641, 0.9033], ["O", 0.6841, 0.3727, 0.9584], ["O", 0.345, 0.8831, 0.7616], ["O", 0.2387, 0.6802, 0.8514], ["O", 0.8801, 0.9928, 0.7331], ["O", 0.1162, 0.7764, 0.8071], ["Ta", 0.2683, 0.2074, 0.7241], ["O", 0.4405, 0.5099, 0.8514], ["O", 0.5121, 0.4879, 0.9624], ["O", 0.9601, 0.5647, 0.8539], ["O", 0.3376, 0.6981, 0.6429], ["O", 0.1415, 0.3415, 0.6442], ["O", 0.3506, 0.1398, 0.9607], ["O", 0.6749, 0.3339, 0.7643], ["O", 0.5938, 0.2675, 0.698], ["O", 0.6677, 0.6902, 0.9187], ["O", 0.0485, 0.1399, 0.8958], ["Ca", 0.4483, 0.0412, 0.7224], ["O", 0.1759, 0.2497, 0.7517], ["Ta", 0.7323, 0.3931, 0.8011], ["Ta", 0.4369, 0.4648, 0.8131], ["Ta", 0.9982, 0.3513, 0.6623], ["O", 0.6116, 0.3005, 0.6409], ["O", 0.6691, 0.962, 0.6875], ["O", 0.1834, 0.845, 0.9611], ["O", 0.2632, 0.3181, 0.805], ["Ta", 0.085, 0.2863, 0.7859], ["O", 0.5411, 0.4486, 0.9023], ["Ta", 0.8242, 0.3422, 0.9357], ["O", 0.6379, 0.7891, 0.6419], ["O", 0.507, 0.6694, 0.687], ["O", 0.1955, 0.8928, 0.6398]]}, "structure_after_r2scan": {"lattice_angstrom": [[9.567, 5.524, 0.0], [-9.567, 5.524, 0.0], [0.0, 0.0, 46.532]], "sites_fractional": [["Ga", 0.9991, 0.4984, 0.6026], ["Ga", 0.1701, 0.8382, 0.6017], ["Ga", 0.0, 0.9996, 0.6029], ["Ga", 0.1649, 0.3313, 0.6041], ["Ga", 0.3337, 0.6667, 0.6038], ["Ga", 0.3328, 0.1681, 0.6013], ["Ga", 0.5002, 0.4954, 0.6042], ["Ga", 0.6634, 0.8257, 0.6029], ["Ga", 0.5033, 0.9974, 0.6027], ["Ga", 0.6611, 0.3271, 0.6026], ["Ga", 0.8321, 0.6644, 0.6022], ["Ga", 0.8324, 0.1674, 0.6033], ["N", 0.1663, 0.6675, 0.5898], ["N", 0.3387, 0.003, 0.5888], ["N", 0.1646, 0.167, 0.5888], ["N", 0.3333, 0.4981, 0.591], ["N", 0.5, 0.8293, 0.5885], ["N", 0.499, 0.3326, 0.5882], ["N", 0.6645, 0.6614, 0.5886], ["N", 0.8307, 0.9975, 0.5908], ["N", 0.6671, 0.1651, 0.5889], ["N", 0.8305, 0.4956, 0.59], ["N", 0.9992, 0.8321, 0.5891], ["N", 0.0009, 0.333, 0.5888], ["Ga", 0.167, 0.6667, 0.5475], ["Ga", 0.3348, 0.0008, 0.547], ["Ga", 0.1663, 0.1673, 0.5471], ["Ga", 0.3335, 0.4997, 0.5481], ["Ga", 0.5, 0.8327, 0.5471], ["Ga", 0.5001, 0.3339, 0.5468], ["Ga", 0.6658, 0.6657, 0.5471], ["Ga", 0.8327, 0.9997, 0.5479], ["Ga", 0.6667, 0.1664, 0.5472], ["Ga", 0.8328, 0.4992, 0.5475], ["Ga", 0.9998, 0.8332, 0.5472], ["Ga", 0.0005, 0.3332, 0.5473], ["N", 0.0, 0.5, 0.5334], ["N", 0.1667, 0.8333, 0.5334], ["N", 0.0, 0.0, 0.5334], ["N", 0.1667, 0.3333, 0.5334], ["N", 0.3333, 0.6667, 0.5334], ["N", 0.3333, 0.1667, 0.5334], ["N", 0.5, 0.5, 0.5334], ["N", 0.6667, 0.8333, 0.5334], ["N", 0.5, 0.0, 0.5334], ["N", 0.6667, 0.3333, 0.5334], ["N", 0.8333, 0.6667, 0.5334], ["N", 0.8333, 0.1667, 0.5334], ["Ga", 0.0, 0.5, 0.4913], ["Ga", 0.1667, 0.8333, 0.4913], ["Ga", 0.0, 0.0, 0.4913], ["Ga", 0.1667, 0.3333, 0.4913], ["Ga", 0.3333, 0.6667, 0.4913], ["Ga", 0.3333, 0.1667, 0.4913], ["Ga", 0.5, 0.5, 0.4913], ["Ga", 0.6667, 0.8333, 0.4913], ["Ga", 0.5, 0.0, 0.4913], ["Ga", 0.6667, 0.3333, 0.4913], ["Ga", 0.8333, 0.6667, 0.4913], ["Ga", 0.8333, 0.1667, 0.4913], ["N", 0.1667, 0.6667, 0.4776], ["N", 0.3333, 1.0, 0.4776], ["N", 0.1667, 0.1667, 0.4776], ["N", 0.3333, 0.5, 0.4776], ["N", 0.5, 0.8333, 0.4776], ["N", 0.5, 0.3333, 0.4776], ["N", 0.6667, 0.6667, 0.4776], ["N", 0.8333, 1.0, 0.4776], ["N", 0.6667, 0.1667, 0.4776], ["N", 0.8333, 0.5, 0.4776], ["N", 0.0, 0.8333, 0.4776], ["N", 1.0, 0.3333, 0.4776], ["Ga", 0.1667, 0.6667, 0.4355], ["Ga", 0.3333, 1.0, 0.4355], ["Ga", 0.1667, 0.1667, 0.4355], ["Ga", 0.3333, 0.5, 0.4355], ["Ga", 0.5, 0.8333, 0.4355], ["Ga", 0.5, 0.3333, 0.4355], ["Ga", 0.6667, 0.6667, 0.4355], ["Ga", 0.8333, 1.0, 0.4355], ["Ga", 0.6667, 0.1667, 0.4355], ["Ga", 0.8333, 0.5, 0.4355], ["Ga", 0.0, 0.8333, 0.4355], ["Ga", 1.0, 0.3333, 0.4355], ["N", 0.0, 0.5, 0.4218], ["N", 0.1667, 0.8333, 0.4218], ["N", 0.0, 0.0, 0.4218], ["N", 0.1667, 0.3333, 0.4218], ["N", 0.3333, 0.6667, 0.4218], ["N", 0.3333, 0.1667, 0.4218], ["N", 0.5, 0.5, 0.4218], ["N", 0.6667, 0.8333, 0.4218], ["N", 0.5, 0.0, 0.4218], ["N", 0.6667, 0.3333, 0.4218], ["N", 0.8333, 0.6667, 0.4218], ["N", 0.8333, 0.1667, 0.4218], ["Ga", 0.0, 0.5, 0.3797], ["Ga", 0.1667, 0.8333, 0.3797], ["Ga", 0.0, 0.0, 0.3797], ["Ga", 0.1667, 0.3333, 0.3797], ["Ga", 0.3333, 0.6667, 0.3797], ["Ga", 0.3333, 0.1667, 0.3797], ["Ga", 0.5, 0.5, 0.3797], ["Ga", 0.6667, 0.8333, 0.3797], ["Ga", 0.5, 0.0, 0.3797], ["Ga", 0.6667, 0.3333, 0.3797], ["Ga", 0.8333, 0.6667, 0.3797], ["Ga", 0.8333, 0.1667, 0.3797], ["N", 0.1667, 0.6667, 0.366], ["N", 0.3333, 1.0, 0.366], ["N", 0.1667, 0.1667, 0.366], ["N", 0.3333, 0.5, 0.366], ["N", 0.5, 0.8333, 0.366], ["N", 0.5, 0.3333, 0.366], ["N", 0.6667, 0.6667, 0.366], ["N", 0.8333, 1.0, 0.366], ["N", 0.6667, 0.1667, 0.366], ["N", 0.8333, 0.5, 0.366], ["N", 0.0, 0.8333, 0.366], ["N", 1.0, 0.3333, 0.366], ["H", 0.3333, 1.0, 0.344], ["H", 0.1667, 0.1667, 0.344], ["H", 0.3333, 0.5, 0.344], ["H", 0.5, 0.8333, 0.344], ["H", 0.6667, 0.6667, 0.344], ["H", 0.6667, 0.1667, 0.344], ["H", 0.8333, 0.5, 0.344], ["H", 0.0, 0.8333, 0.344], ["H", 1.0, 0.3333, 0.344], ["Ga", 0.0022, 0.5019, 0.9994], ["Ga", 0.1672, 0.8345, 0.001], ["Ga", 0.0008, 0.0018, 0.9996], ["Ga", 0.17, 0.3372, 0.9987], ["Ga", 0.3325, 0.6686, 0.0005], ["Ga", 0.3365, 0.1655, 0.999], ["Ga", 0.5012, 0.501, 0.0014], ["Ga", 0.6673, 0.8357, 0.0018], ["Ga", 0.5005, 0.001, 0.0007], ["Ga", 0.6658, 0.3349, 0.9992], ["Ga", 0.8322, 0.6697, 0.999], ["Ga", 0.8337, 0.1711, 0.0011], ["N", 0.1647, 0.667, 0.0142], ["N", 0.3333, 0.9996, 0.015], ["N", 0.1694, 0.1694, 0.012], ["N", 0.3351, 0.5021, 0.0137], ["N", 0.4995, 0.8337, 0.014], ["N", 0.5007, 0.3328, 0.0138], ["N", 0.6676, 0.6682, 0.0146], ["N", 0.8357, 0.0055, 0.014], ["N", 0.6657, 0.1699, 0.0139], ["N", 0.8345, 0.5025, 0.0124], ["N", 0.9991, 0.8338, 0.0134], ["N", 0.004, 0.3367, 0.0137], ["Ga", 0.1661, 0.6666, 0.0558], ["Ga", 0.3334, 0.0002, 0.056], ["Ga", 0.1674, 0.1674, 0.0549], ["Ga", 0.3333, 0.5001, 0.0556], ["Ga", 0.4996, 0.8333, 0.0559], ["Ga", 0.5001, 0.3326, 0.0556], ["Ga", 0.6671, 0.6667, 0.056], ["Ga", 0.8341, 0.0011, 0.0558], ["Ga", 0.6661, 0.1673, 0.0558], ["Ga", 0.8337, 0.5006, 0.055], ["Ga", 0.9997, 0.8331, 0.0555], ["Ga", 0.0011, 0.3342, 0.0555], ["N", 0.0, 0.5, 0.0696], ["N", 0.1667, 0.8333, 0.0696], ["N", 0.0, 0.0, 0.0696], ["N", 0.1667, 0.3333, 0.0696], ["N", 0.3333, 0.6667, 0.0696], ["N", 0.3333, 0.1667, 0.0696], ["N", 0.5, 0.5, 0.0696], ["N", 0.6667, 0.8333, 0.0696], ["N", 0.5, 0.0, 0.0696], ["N", 0.6667, 0.3333, 0.0696], ["N", 0.8333, 0.6667, 0.0696], ["N", 0.8333, 0.1667, 0.0696], ["Ga", 0.0, 0.5, 0.1116], ["Ga", 0.1667, 0.8333, 0.1116], ["Ga", 0.0, 0.0, 0.1116], ["Ga", 0.1667, 0.3333, 0.1116], ["Ga", 0.3333, 0.6667, 0.1116], ["Ga", 0.3333, 0.1667, 0.1116], ["Ga", 0.5, 0.5, 0.1116], ["Ga", 0.6667, 0.8333, 0.1116], ["Ga", 0.5, 0.0, 0.1116], ["Ga", 0.6667, 0.3333, 0.1116], ["Ga", 0.8333, 0.6667, 0.1116], ["Ga", 0.8333, 0.1667, 0.1116], ["N", 0.1667, 0.6667, 0.1254], ["N", 0.3333, 1.0, 0.1254], ["N", 0.1667, 0.1667, 0.1254], ["N", 0.3333, 0.5, 0.1254], ["N", 0.5, 0.8333, 0.1254], ["N", 0.5, 0.3333, 0.1254], ["N", 0.6667, 0.6667, 0.1254], ["N", 0.8333, 1.0, 0.1254], ["N", 0.6667, 0.1667, 0.1254], ["N", 0.8333, 0.5, 0.1254], ["N", 0.0, 0.8333, 0.1254], ["N", 1.0, 0.3333, 0.1254], ["Ga", 0.1667, 0.6667, 0.1674], ["Ga", 0.3333, 1.0, 0.1674], ["Ga", 0.1667, 0.1667, 0.1674], ["Ga", 0.3333, 0.5, 0.1674], ["Ga", 0.5, 0.8333, 0.1674], ["Ga", 0.5, 0.3333, 0.1674], ["Ga", 0.6667, 0.6667, 0.1674], ["Ga", 0.8333, 1.0, 0.1674], ["Ga", 0.6667, 0.1667, 0.1674], ["Ga", 0.8333, 0.5, 0.1674], ["Ga", 0.0, 0.8333, 0.1674], ["Ga", 1.0, 0.3333, 0.1674], ["N", 0.0, 0.5, 0.1812], ["N", 0.1667, 0.8333, 0.1812], ["N", 0.0, 0.0, 0.1812], ["N", 0.1667, 0.3333, 0.1812], ["N", 0.3333, 0.6667, 0.1812], ["N", 0.3333, 0.1667, 0.1812], ["N", 0.5, 0.5, 0.1812], ["N", 0.6667, 0.8333, 0.1812], ["N", 0.5, 0.0, 0.1812], ["N", 0.6667, 0.3333, 0.1812], ["N", 0.8333, 0.6667, 0.1812], ["N", 0.8333, 0.1667, 0.1812], ["Ga", 0.0, 0.5, 0.2233], ["Ga", 0.1667, 0.8333, 0.2233], ["Ga", 0.0, 0.0, 0.2233], ["Ga", 0.1667, 0.3333, 0.2233], ["Ga", 0.3333, 0.6667, 0.2233], ["Ga", 0.3333, 0.1667, 0.2233], ["Ga", 0.5, 0.5, 0.2233], ["Ga", 0.6667, 0.8333, 0.2233], ["Ga", 0.5, 0.0, 0.2233], ["Ga", 0.6667, 0.3333, 0.2233], ["Ga", 0.8333, 0.6667, 0.2233], ["Ga", 0.8333, 0.1667, 0.2233], ["N", 0.1667, 0.6667, 0.237], ["N", 0.3333, 1.0, 0.237], ["N", 0.1667, 0.1667, 0.237], ["N", 0.3333, 0.5, 0.237], ["N", 0.5, 0.8333, 0.237], ["N", 0.5, 0.3333, 0.237], ["N", 0.6667, 0.6667, 0.237], ["N", 0.8333, 1.0, 0.237], ["N", 0.6667, 0.1667, 0.237], ["N", 0.8333, 0.5, 0.237], ["N", 0.0, 0.8333, 0.237], ["N", 1.0, 0.3333, 0.237], ["H", 0.3333, 1.0, 0.2589], ["H", 0.1667, 0.1667, 0.2589], ["H", 0.3333, 0.5, 0.2589], ["H", 0.5, 0.8333, 0.2589], ["H", 0.6667, 0.6667, 0.2589], ["H", 0.6667, 0.1667, 0.2589], ["H", 0.8333, 0.5, 0.2589], ["H", 0.0, 0.8333, 0.2589], ["H", 1.0, 0.3333, 0.2589], ["O", 0.2608, 0.9839, 0.7946], ["Ta", 0.6504, 0.5098, 0.936], ["O", 0.5719, 0.5031, 0.7423], ["O", 0.433, 0.22, 0.7417], ["Ta", 0.1763, 0.5064, 0.9377], ["O", 0.9593, 0.829, 0.9059], ["O", 0.8038, 0.9801, 0.913], ["Ta", 0.4507, 0.5622, 0.7241], ["O", 0.5161, 0.4748, 0.644], ["O", 0.2866, 0.5251, 0.741], ["O", 0.9619, 0.7766, 0.7535], ["O", 0.7454, 0.2032, 0.9077], ["Ta", 0.9674, 0.8734, 0.7201], ["O", 0.2946, 0.649, 0.962], ["O", 0.2583, 0.0446, 0.9093], ["O", 0.9862, 0.3274, 0.7593], ["O", 0.9143, 0.2402, 0.7002], ["Ta", 0.1126, 0.9975, 0.8859], ["O", 0.6628, 0.0759, 0.7385], ["O", 0.0064, 0.4966, 0.6427], ["O", 0.2143, 0.0626, 0.8498], ["O", 0.9793, 0.9765, 0.9606], ["Ta", 0.6278, 0.3741, 0.7294], ["Ta", 0.2284, 0.9133, 0.8327], ["O", 0.1883, 0.9728, 0.7389], ["O", 0.5089, 0.8429, 0.8003], ["O", 0.5327, 0.7347, 0.7447], ["Ta", 0.4917, 0.2976, 0.6673], ["O", 0.3214, 0.1802, 0.6409], ["O", 0.8033, 0.7551, 0.6971], ["O", 0.3525, 0.3562, 0.7041], ["Ta", 0.1544, 0.8255, 0.7677], ["O", 0.6597, 0.184, 0.8205], ["O", 0.449, 0.5732, 0.7942], ["O", 0.5148, 0.7628, 0.8736], ["Ta", 0.6768, 0.6494, 0.6667], ["O", 0.2203, 0.6035, 0.7949], ["O", 0.8289, 0.1153, 0.859], ["O", 0.8097, 0.675, 0.9589], ["O", 0.9423, 0.0882, 0.7959], ["Ca", 0.6171, 0.9776, 0.8376], ["O", 0.6978, 0.6489, 0.8577], ["O", 0.3361, 0.1153, 0.6885], ["O", 0.0491, 0.3641, 0.8196], ["O", 0.0021, 0.3529, 0.9137], ["O", 0.3136, 0.5779, 0.9065], ["Ta", 0.4008, 0.7124, 0.7754], ["Ta", 0.3347, 0.7354, 0.8838], ["O", 0.0885, 0.494, 0.695], ["Ta", 0.1642, 0.0041, 0.6644], ["O", 0.4909, 0.9949, 0.9615], ["Ta", 0.8906, 0.1543, 0.8945], ["Ta", 0.5587, 0.6072, 0.8807], ["O", 0.3789, 0.8385, 0.6921], ["O", 0.6869, 0.8423, 0.963], ["O", 0.8247, 0.51, 0.9143], ["O", 0.371, 0.8808, 0.9091], ["Ta", 0.8238, 0.8555, 0.9387], ["O", 0.6251, 0.478, 0.6894], ["Ta", 0.7861, 0.0615, 0.7164], ["Ca", 0.161, 0.6987, 0.6711], ["O", 0.8116, 0.6602, 0.6415], ["Ta", 0.4975, 0.8287, 0.6658], ["O", 0.0907, 0.0668, 0.6995], ["Ta", 0.9735, 0.649, 0.89], ["Ta", 0.0029, 0.4604, 0.7319], ["O", 0.0056, 0.4932, 0.9584], ["Ta", 0.3372, 0.9814, 0.9419], ["O", 0.8251, 0.2111, 0.963], ["O", 0.0715, 0.8364, 0.6894], ["O", 0.1779, 0.3664, 0.959], ["O", 0.0849, 0.8181, 0.8641], ["O", 0.5291, 0.9731, 0.6407], ["O", 0.8507, 0.206, 0.6421], ["O", 0.3752, 0.9054, 0.8498], ["O", 0.8895, 0.4778, 0.8048], ["O", 0.8304, 0.4469, 0.7238], ["O", 0.0279, 0.0099, 0.642], ["Ta", 0.074, 0.5429, 0.8229], ["O", 0.5633, 0.3906, 0.8161], ["O", 0.0811, 0.6316, 0.7489], ["O", 0.1239, 0.6506, 0.907], ["O", 0.6885, 0.3671, 0.958], ["O", 0.3251, 0.8303, 0.7577], ["O", 0.2133, 0.6317, 0.8529], ["O", 0.8759, 0.9712, 0.7339], ["O", 0.1012, 0.7439, 0.8085], ["Ta", 0.2599, 0.185, 0.7254], ["O", 0.4027, 0.4796, 0.8556], ["O", 0.5181, 0.488, 0.9624], ["O", 0.9518, 0.5426, 0.8584], ["O", 0.3404, 0.6887, 0.6431], ["O", 0.1423, 0.3332, 0.6443], ["O", 0.3538, 0.1421, 0.9607], ["O", 0.6685, 0.3139, 0.7651], ["O", 0.5852, 0.247, 0.698], ["O", 0.674, 0.6854, 0.9166], ["O", 0.0572, 0.131, 0.8907], ["Ca", 0.4418, 0.0178, 0.7245], ["O", 0.1665, 0.2226, 0.7534], ["Ta", 0.7, 0.3441, 0.804], ["Ta", 0.4165, 0.4311, 0.8182], ["Ta", 0.9998, 0.3419, 0.6629], ["O", 0.6082, 0.2871, 0.641], ["O", 0.6771, 0.9488, 0.6872], ["O", 0.1859, 0.8461, 0.9614], ["O", 0.2448, 0.2876, 0.8076], ["Ta", 0.0707, 0.2554, 0.7876], ["O", 0.539, 0.4417, 0.903], ["Ta", 0.8324, 0.3368, 0.9363], ["O", 0.6378, 0.7759, 0.6421], ["O", 0.5057, 0.6556, 0.6874], ["O", 0.1917, 0.8774, 0.6407]]}, "definitions": "The barrier for holes is the channel's valence edge less the insulator's, and that for electrons is the insulator's conduction edge less the channel's. By our own rule, the glass's valence edge passes over one filled level for every 20 anions, which in oxides usually puts it 0.2 to 0.7 eV under the highest, and with nitrogen can put it further. Its conduction edge passes over up to as many empty levels that are spread over fewer than ten atoms.", "run_times": ["r²SCAN and HSE06 on the channel's crystal (4 atoms): 11 s on 16 vCPUs (Intel Xeon).", "melt, quench and vibrations of the glass with PET-MAD, 6 runs (97 atoms): 1,862 to 2,019 s each on 4 vCPUs (AMD EPYC).", "r²SCAN relaxation of the glass in the DFT code, 6 runs (97 atoms): 222 to 972 s each on 16 vCPUs (Intel Xeon).", "levels of the glass in the DFT code, once with HSE06 and twice with dielectric-dependent PBE0, 6 runs (97 atoms): 283 to 725 s each on 16 vCPUs (Intel Xeon).", "melt and quench of the insulator on the channel with PET-MAD, 10 runs (281 atoms): 801 to 2,322 s each on 16 vCPUs (AMD EPYC, Intel Xeon).", "r²SCAN relaxation of the stack in the DFT code, 10 runs (371 atoms): 545 to 1,282 s each on 16 vCPUs (Intel Xeon)."]}